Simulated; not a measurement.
{"formula": "Au2InBi", "space_group": "Pm", "property": "electric field gradients and quadrupole couplings", "method": {"name": "r²SCAN", "program": "dft", "known_error": "These runs use's own PAW data, which differ from the ground state's."}, "notes": ["Spin–orbit coupling is left out, which can move the gradients at and beside Au, In and Bi. In our tests it moved some heavy elements' by next to nothing, and Bi's in Bi₂Se₃ by over half."], "caution": "Some of these results are doubtful; see the notes after them.", "structure": {"cell": {"a": 4.26, "b": 3.934, "c": 5.726, "beta": 105.59}, "sites": [["Au", "1a", 0, 0, 0], ["Au", "1b", 0.2973, 0.5, 0.3728], ["In", "1a", 0.8245, 0, 0.4739], ["Bi", "1b", 0.4723, 0.5, 0.8927]], "relaxed_in": "r²SCAN", "starting_structure": "a calculated one from the Alexandria database"}, "values": {"sites": {"Au1": {"Vzz_1e21_V_per_m2": -2.68, "asymmetry": 0.24, "isotope": "197Au", "quadrupole_coupling_size_MHz": 35.5, "highest_NQR_line_MHz": 17.9}, "Au2": {"Vzz_1e21_V_per_m2": -8.52, "asymmetry": 0.62, "isotope": "197Au", "quadrupole_coupling_size_MHz": 113, "highest_NQR_line_MHz": 59.8}, "In": {"Vzz_1e21_V_per_m2": -4.18, "asymmetry": 0.07, "isotope": "115In", "quadrupole_coupling_size_MHz": 78.0, "highest_NQR_line_MHz": 13.0}, "Bi": {"Vzz_1e21_V_per_m2": 2.9, "asymmetry": 0.63, "Vzz_axis": "along b", "isotope": "209Bi", "quadrupole_coupling_size_MHz": 29.6, "highest_NQR_line_MHz": 4.78}}}, "ground_state": {"method": "r²SCAN", "program": "dft", "energy_above_hull_meV_per_atom": 46, "magnetic_order": "none"}, "notes_on_the_results": {"notes": ["The gradients are for atoms at rest. Vzz is the tensor's principal value of largest size. A coupling is the size of eQVzz/h, for the isotope's tabulated quadrupole moment Q (Stone, IAEA, INDC(NDS)-0833, 2021, and for Bi arXiv:2503.19488). A site's number counts its element's sites in the structure's order.", "At Bi, a coarser mesh of k-points changes the gradient by 11%.", "By Löwdin's projections in the DFT code, Bi's p orbital along the axis of Vzz holds 1.03 electrons, and the two across it 1.06 each on average. These counts move charge from anions to cations, so they compare only between sites with like neighbours, and to about 0.03 electron. In our tests an imbalance of under 0.2 electron followed the gradient poorly.", "The gradient at Au1 and Au2 is less sure than the known error says. Those of linear gold(I) were 11 to 38% too small, and those of square-planar gold(III) up to 1.9 mm/s off, most of all where the measured one is near zero.", "At Au1, Au2 and In, a coarser mesh of k-points may change the gradient by up to a quarter, or by 0.04 × 10²¹ V/m² where it is small.", "The remaining notes are on the crystal's structure and ground state.", "The crystal's relaxation moved far from the starting structure.", "The crystal lies 46 meV per atom above another structure of this formula, one built by analogy with a form of Au₂SnBi, in space group Pmmn."]}, "run_times": {"this_property": ["r²SCAN single point with electric field gradients (4 atoms, 10,640 k-points): 2.4 min on 16 vCPUs (Intel Xeon).", "r²SCAN single point with electric field gradients on a coarser k-mesh as a check (4 atoms, 4,200 k-points): 2.0 min on 4 vCPUs (Intel Xeon).", "r²SCAN single point (4 atoms, 2,288 k-points): 31 s on 16 vCPUs (AMD EPYC).", "Together these used 54 vCPU-minutes."]}}